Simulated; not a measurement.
{"formula": "CuMnO2", "space_group": "C2/m", "property": "formation and cohesive energy", "units": {"formation energy": "eV per atom", "cohesive energy": "eV per atom"}, "notes": ["These energies are for 0 K, without zero-point motion, and without spin–orbit coupling unless their method names it.", "The starting structure is a calculated one from the Materials Project, with 4 atoms in the primitive cell.", "The ground states with a U are in r²SCAN+U (U = 1.7 eV on Mn) and PBE+U (U = 3.9 eV on Mn).", "Each ground state has the lowest of a few collinear magnetic orders, which needn't be the real crystal's.", "A method without structure_from relaxed the crystal itself. Its time sums all of its runs on this crystal, with any search of magnetic orders. A method with structure_from starts from that ground state, whose runs its time leaves out, and so does one with relaxed_again_from, which then relaxes the crystal by its own method. Runs on elements and free atoms, which many crystals share, are mostly left out too. Machines differ, so like runs' times can differ severalfold. K-points are counted before symmetry."], "calculated": {"GGAs": [{"method": "BLYP", "program": "our DFT code", "values": {"formation energy": -1.37}, "magnetic_order": "antiferromagnetic", "vCPU_hours": 0.48, "longest_run": "Our DFT code, BLYP single point with band energies (8 atoms, 400 k-points, bands at 645 k-points, spin-polarised): 18 s on 16 vCPUs (Intel Xeon)"}, {"method": "PBE", "program": "VASP 6.6.1", "values": {"formation energy": -1.208}, "magnetic_order": "antiferromagnetic"}, {"method": "PBE", "program": "our DFT code", "values": {"formation energy": -1.206}, "magnetic_order": "antiferromagnetic", "vCPU_hours": 0.5, "longest_run": "Our DFT code, PBE single point (16 atoms, 100 k-points, spin-polarised, light settings): 17 s on 16 vCPUs (Intel Xeon)"}, {"method": "PBEsol", "program": "our DFT code", "values": {"formation energy": -1.194}, "magnetic_order": "antiferromagnetic", "vCPU_hours": 0.63, "longest_run": "Our DFT code, PBEsol relaxation (4 atoms, 4,608 k-points, spin-polarised, 5 steps): 45 s on 16 vCPUs (AMD EPYC)"}, {"method": "PBEsol", "program": "VASP 6.6.1", "values": {"formation energy": -1.198}, "magnetic_order": "antiferromagnetic"}, {"method": "revPBE", "program": "our DFT code", "values": {"formation energy": -1.13}, "magnetic_order": "antiferromagnetic", "vCPU_hours": 0.46, "longest_run": "Our DFT code, revPBE relaxation (8 atoms, 192 k-points, spin-polarised, 6 steps): 16 s on 16 vCPUs (Intel Xeon)"}, {"method": "RPBE", "program": "our DFT code", "values": {"formation energy": -1.138}, "magnetic_order": "antiferromagnetic", "vCPU_hours": 0.52, "longest_run": "Our DFT code, RPBE single point with band energies (8 atoms, 400 k-points, bands at 595 k-points, spin-polarised): 29 s on 16 vCPUs (Intel Xeon)"}], "GGAs with dispersion forces": [{"method": "BEEF-vdW", "program": "VASP 6.6.1", "values": {"formation energy": -1.295}, "magnetic_order": "antiferromagnetic"}, {"method": "optB86b-vdW", "program": "VASP 6.6.1", "values": {"formation energy": -1.339}, "magnetic_order": "antiferromagnetic"}, {"method": "optB88-vdW", "program": "VASP 6.6.1", "values": {"formation energy": -1.428}, "magnetic_order": "antiferromagnetic"}, {"method": "PBE+D3", "program": "our DFT code", "values": {"formation energy": -1.186}, "magnetic_order": "antiferromagnetic", "vCPU_hours": 0.65, "longest_run": "Our DFT code, PBE+D3 single point with band energies (8 atoms, 450 k-points, bands at 730 k-points, spin-polarised): 35 s on 16 vCPUs (Intel Xeon)"}, {"method": "rev-vdW-DF2", "program": "VASP 6.6.1", "values": {"formation energy": -1.333}, "magnetic_order": "antiferromagnetic"}, {"method": "revPBE+D3", "program": "our DFT code", "values": {"formation energy": -1.075}, "magnetic_order": "antiferromagnetic", "vCPU_hours": 0.73, "longest_run": "Our DFT code, revPBE+D3 relaxation (4 atoms, 4,608 k-points, spin-polarised, 4 steps): 29 s on 16 vCPUs (Intel Xeon)"}, {"method": "rVV10", "program": "VASP 6.6.1", "values": {"formation energy": -1.372}, "magnetic_order": "antiferromagnetic"}, {"method": "vdW-DF-cx", "program": "VASP 6.6.1", "values": {"formation energy": -1.274}, "magnetic_order": "antiferromagnetic", "notes_on_the_results": {"notes": ["Its formation energy is from fcc Cu (space group Fm-3m), antiferromagnetic fcc Mn (space group Fm-3m, not its usual form) and O₂ molecules."]}}, {"method": "vdW-DF2", "program": "VASP 6.6.1", "values": {"formation energy": -1.549}, "magnetic_order": "antiferromagnetic"}, {"method": "vdW-DF3-opt2", "program": "VASP 6.6.1", "values": {"formation energy": -1.355}, "magnetic_order": "antiferromagnetic", "notes_on_the_results": {"notes": ["Its formation energy is from fcc Cu (space group Fm-3m), antiferromagnetic fcc Mn (space group Fm-3m, not its usual form) and O₂ molecules."]}}], "meta-GGAs": [{"method": "LAK", "program": "VASP 6.6.1", "values": {"formation energy": -1.633}, "magnetic_order": "antiferromagnetic"}, {"method": "revTPSS", "program": "VASP 6.6.1", "notes": ["In our tests this functional took one or more elements, which it isn't run on, to energies that seem too low by over 0.1 eV per atom. A compound could do the same."], "values": {"formation energy": -1.178}, "magnetic_order": "antiferromagnetic"}, {"method": "r²SCAN", "program": "our DFT code", "values": {"formation energy": -1.519, "cohesive energy": 4.72}, "magnetic_order": "antiferromagnetic", "vCPU_hours": 0.87, "longest_run": "Our DFT code, r²SCAN single point with band energies (8 atoms, 420 k-points, bands at 730 k-points, spin-polarised): 61 s on 16 vCPUs (Intel Xeon)", "notes_on_the_results": {"notes": ["Its formation energy is from fcc Cu (space group Fm-3m), antiferromagnetic δ-Mn (space group Im-3m, lower in r²SCAN than its usual form) and O₂ molecules."]}}, {"method": "r²SCAN", "program": "VASP 6.6.1", "values": {"formation energy": -1.526, "cohesive energy": 4.71}, "magnetic_order": "antiferromagnetic", "notes_on_the_results": {"notes": ["Its formation energy is from fcc Cu (space group Fm-3m), antiferromagnetic δ-Mn (space group Im-3m, lower in r²SCAN than its usual form) and O₂ molecules."]}}, {"method": "r²SCAN", "program": "ABINIT 10.8.3", "notes": ["With this program's PAW files, the formation energies of some oxides, nitrides and fluorides lay 0.04 to 0.07 eV per atom from another program's in tests."], "values": {"formation energy": -1.501}, "magnetic_order": "antiferromagnetic", "notes_on_the_results": {"notes": ["Its formation energy is from fcc Cu (space group Fm-3m), antiferromagnetic δ-Mn (space group Im-3m, lower in r²SCAN than its usual form) and O₂ molecules."]}}, {"method": "r²SCAN+D3", "program": "our DFT code", "values": {"formation energy": -1.514}, "magnetic_order": "antiferromagnetic", "vCPU_hours": 0.48, "longest_run": "Our DFT code, r²SCAN+D3 single point with band energies (8 atoms, 450 k-points, bands at 730 k-points, spin-polarised): 18 s on 16 vCPUs (AMD EPYC)"}, {"method": "r²SCAN+D4", "program": "our DFT code", "values": {"formation energy": -1.556}, "magnetic_order": "antiferromagnetic", "vCPU_hours": 0.46, "longest_run": "Our DFT code, r²SCAN+D4 single point with band energies (8 atoms, 420 k-points, bands at 730 k-points, spin-polarised): 15 s on 16 vCPUs (AMD EPYC)"}, {"method": "r²SCAN+rVV10", "program": "our DFT code", "values": {"formation energy": -1.549, "cohesive energy": 4.87}, "magnetic_order": "antiferromagnetic", "vCPU_hours": 0.59, "longest_run": "Our DFT code, r²SCAN+rVV10 relaxation (8 atoms, 216 k-points, spin-polarised, 5 steps): 21 s on 16 vCPUs (Intel Xeon)", "notes_on_the_results": {"notes": ["Its formation energy is from fcc Cu (space group Fm-3m), antiferromagnetic δ-Mn (space group Im-3m, lower in r²SCAN+rVV10 than its usual form) and O₂ molecules."]}}, {"method": "SCAN", "program": "VASP 6.6.1", "values": {"formation energy": -1.523}, "magnetic_order": "antiferromagnetic"}], "functionals with a Hubbard U": [{"method": "PBE+U", "program": "our DFT code", "is_fitted_to_such_measurements": true, "notes": ["The reference energies of O₂, F₂, Cl₂ and each metal with a U, and most values of U, were fitted to measured formation enthalpies, which may have included this crystal's."], "values": {"formation energy": -1.471}, "magnetic_order": "antiferromagnetic", "vCPU_hours": 0.53, "longest_run": "Our DFT code, PBE+U single point with band energies (8 atoms, 400 k-points, bands at 646 k-points, spin-polarised): 23 s on 16 vCPUs (AMD EPYC)"}, {"method": "r²SCAN+U", "program": "our DFT code", "is_fitted_to_such_measurements": true, "notes": ["The reference energies of O₂, F₂, Cl₂ and each metal with a U, and most values of U, were fitted to measured formation enthalpies, which may have included this crystal's."], "values": {"formation energy": -1.501}, "magnetic_order": "antiferromagnetic", "vCPU_hours": 0.91, "longest_run": "Our DFT code, r²SCAN+U relaxation (4 atoms, 384 k-points, spin-polarised, 6 steps): 37 s on 4 vCPUs (AMD EPYC)"}], "hybrid functionals": [{"method": "B3LYP", "program": "our DFT code", "values": {"formation energy": -1.588}, "magnetic_order": "antiferromagnetic", "vCPU_hours": 2.9, "longest_run": "Our DFT code, B3LYP single point (8 atoms, 96 k-points, spin-polarised): 2.5 min on 16 vCPUs (AMD EPYC)"}, {"method": "HSE06", "program": "our DFT code", "values": {"formation energy": -1.415}, "magnetic_order": "antiferromagnetic", "vCPU_hours": 2.1, "longest_run": "Our DFT code, HSE06 single point (8 atoms, 96 k-points, spin-polarised): 2.0 min on 16 vCPUs (AMD EPYC)"}, {"method": "HSEsol", "program": "our DFT code", "values": {"formation energy": -1.479}, "magnetic_order": "antiferromagnetic", "vCPU_hours": 5.5, "longest_run": "Our DFT code, HSEsol relaxation (8 atoms, 96 k-points, spin-polarised, 6 steps): 8.4 min on 16 vCPUs (Intel Xeon)"}, {"method": "PBE0", "program": "our DFT code", "values": {"formation energy": -1.43}, "magnetic_order": "antiferromagnetic", "vCPU_hours": 3.3, "longest_run": "Our DFT code, PBE0 single point (8 atoms, 96 k-points, spin-polarised): 4.5 min on 16 vCPUs (AMD EPYC)"}, {"method": "r²SCAN0", "program": "our DFT code", "values": {"formation energy": -1.552}, "magnetic_order": "antiferromagnetic", "vCPU_hours": 3.5, "longest_run": "Our DFT code, r²SCAN0 single point (8 atoms, 96 k-points, spin-polarised): 5.8 min on 16 vCPUs (Intel Xeon)"}, {"method": "r²SCANh", "program": "our DFT code", "values": {"formation energy": -1.544}, "magnetic_order": "antiferromagnetic", "vCPU_hours": 2.4, "longest_run": "Our DFT code, r²SCANh single point (8 atoms, 96 k-points, spin-polarised): 2.4 min on 16 vCPUs (Intel Xeon)"}]}, "without_a_value": [{"methods": ["AM05 in VASP"], "why": "It ran, and gave no value of this that we count. Its report says: Elemental O couldn't be calculated in AM05, so there is no formation energy."}, {"methods": ["r²SCAN-L in VASP"], "why": "Our set-up doesn't run it."}, {"methods": ["OFR2 in VASP"], "why": "Our set-up doesn't run it."}], "notes_on_the_results": {"notes_on_several_methods": [{"methods": ["BLYP", "PBE", "PBEsol", "revPBE", "RPBE", "BEEF-vdW"], "note": "Its formation energy is from fcc Cu (space group Fm-3m), α-Mn (space group I-43m, taken as ferrimagnetic, unlike the real metal) and O₂ molecules."}, {"methods": ["optB86b-vdW", "optB88-vdW", "PBE+D3", "rev-vdW-DF2", "revPBE+D3", "rVV10", "vdW-DF2", "revTPSS"], "note": "Its formation energy is from fcc Cu (space group Fm-3m), antiferromagnetic γ-Mn (space group I4/mmm, not its usual form) and O₂ molecules."}, {"methods": ["LAK", "r²SCAN+D3", "r²SCAN+D4", "SCAN", "B3LYP", "HSE06", "HSEsol", "PBE0", "r²SCAN0", "r²SCANh"], "note": "Its formation energy is from fcc Cu (space group Fm-3m), antiferromagnetic δ-Mn (space group Im-3m, not its usual form) and O₂ molecules."}, {"methods": ["r²SCAN", "r²SCAN+D3", "r²SCAN+D4", "r²SCAN+rVV10", "r²SCAN+U"], "note": "r²SCAN binds monovalent Cu in oxides too weakly against divalent Cu and the metal."}]}}